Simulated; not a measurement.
{"formula": "Hf4AgAuN2", "space_group": "Amm2", "property": "electric field gradients and quadrupole couplings", "method": {"name": "r²SCAN", "program": "dft", "known_error": "These runs use's own PAW data, which differ from the ground state's."}, "notes": ["The gradients are for atoms at rest. Vzz is the tensor's principal value of largest size. A coupling is the size of eQVzz/h, for the isotope's tabulated quadrupole moment Q (Stone, IAEA, INDC(NDS)-0833, 2021). A site's number counts its element's sites in the structure's order.", "Spin–orbit coupling is left out, which can move the gradients at and beside Hf and Au. In our tests it moved some heavy elements' by next to nothing, and Bi's in Bi₂Se₃ by over half."], "caution": "Some of these results are doubtful; see the notes after them.", "structure": {"cell": {"a": 4.518, "b": 3.211, "c": 17.135}, "sites": [["Hf", "2a", 0, 0, 0], ["Hf", "2a", 0, 0, 0.1794], ["Hf", "2b", 0.5, 0, 0.3972], ["Hf", "2b", 0.5, 0, 0.5775], ["Ag", "2a", 0, 0, 0.8337], ["Au", "2b", 0.5, 0, 0.7434], ["N", "2a", 0, 0, 0.59], ["N", "2b", 0.5, 0, 0.9864]], "relaxed_in": "r²SCAN", "starting_structure": "a calculated one from the Open Quantum Materials Database"}, "values": {"sites": {"Hf1": {"Vzz_1e21_V_per_m2": 1.94, "asymmetry": 0.27, "isotope": "177Hf", "quadrupole_coupling_size_MHz": 158, "highest_NQR_line_MHz": 33.6}, "Hf2": {"Vzz_1e21_V_per_m2": -13.9, "asymmetry": 0.48, "isotope": "177Hf", "quadrupole_coupling_size_MHz": 1129, "highest_NQR_line_MHz": 236}, "Hf3": {"Vzz_1e21_V_per_m2": 15.4, "asymmetry": 0.94, "isotope": "177Hf", "quadrupole_coupling_size_MHz": 1253, "highest_NQR_line_MHz": 243}, "Hf4": {"Vzz_1e21_V_per_m2": -3.0, "asymmetry": 0.16, "isotope": "177Hf", "quadrupole_coupling_size_MHz": 245, "highest_NQR_line_MHz": 52.3}, "Ag": {"Vzz_1e21_V_per_m2": 11.9, "asymmetry": 0.07}, "Au": {"Vzz_1e21_V_per_m2": 29.9, "asymmetry": 0.11, "Vzz_axis": "along b", "isotope": "197Au", "quadrupole_coupling_size_MHz": 396, "highest_NQR_line_MHz": 198}, "N1": {"Vzz_1e21_V_per_m2": -0.5, "asymmetry": 0.57, "isotope": "14N", "quadrupole_coupling_size_MHz": 0.247, "highest_NQR_line_MHz": 0.22}, "N2": {"Vzz_1e21_V_per_m2": -0.33, "asymmetry": 0.22, "isotope": "14N", "quadrupole_coupling_size_MHz": 0.163, "highest_NQR_line_MHz": 0.131}}}, "ground_state": {"method": "r²SCAN", "program": "dft", "energy_above_hull_meV_per_atom": 36, "magnetic_order": "none"}, "notes_on_the_results": {"notes": ["By Löwdin's projections in the DFT code, Au's d orbitals hold 9.53 electrons, and dxy + dx²−y² − (dxz + dyz)/2 − dz² is −0.07, with z along the axis of Vzz. These counts move charge from anions to cations, so they compare only between sites with like neighbours, and to about 0.03 electron. A positive imbalance makes Vzz more positive, but uneven p orbitals, which aren't counted, often outweigh it.", "The gradient at Au is less sure than the known error says. Those of linear gold(I) were 11 to 38% too small, and those of square-planar gold(III) up to 1.9 mm/s off, most of all where the measured one is near zero.", "At Hf1, Hf2, Hf3, Hf4, Ag, N1 and N2, a coarser mesh of k-points may change the gradient by up to a quarter, or by 0.04 × 10²¹ V/m² where it is small.", "Where the asymmetry is near 1, Vzz's sign and axis say little."]}, "run_times": {"this_property": ["r²SCAN single point with electric field gradients (8 atoms, 3,240 k-points): 41 s on 16 vCPUs (Intel Xeon).", "r²SCAN single point with electric field gradients on a coarser k-mesh as a check (8 atoms, 1,440 k-points): 2.5 min on 4 vCPUs (Intel Xeon).", "r²SCAN single point (8 atoms, 825 k-points): 86 s on 4 vCPUs (AMD EPYC).", "Together these used 27 vCPU-minutes."]}}